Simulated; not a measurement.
{"formula": "YOF", "space_group": "P4/nmm", "property": "Seebeck coefficient against doping and temperature", "of": {"carriers": "holes"}, "method": {"name": "Boltzmann equation at a constant relaxation time, on HSE06's bands with spin–orbit coupling, as our own script fitted them to its levels and r²SCAN's", "program": "The DFT code and BoltzTraP2 26.3.1", "known_error": "In our only tests with gaps over 1 eV in r²SCAN, on three oxides and TiCoSb, whose gaps reach 2.2 eV, it fell short of all 14 measured coefficients, typically by a third."}, "notes": ["BoltzTraP2 interpolated the bands from 267 k-points that symmetry leaves distinct, and misses further points near the edges by about 1 meV.", "Each mass is that of one parabolic band with as many holes and the same conductivity or Seebeck coefficient.", "While one sign of carrier conducts, the coefficient depends on how the relaxation time changes with energy, and not on its length. The second set of values has scattering in proportion to the density of states, which in doped crystals missed measurements by more, nearly always falling short, and sometimes had the wrong sign.", "Doping only moves the Fermi level in the static crystal's bands, which is crude at 10²¹ per cm³. Phonon drag and polarons are left out, and whether the crystal can be so doped or so heated isn't calculated.", "The remaining notes are on the crystal's structure and ground state.", "A crystal with this formula and space group has been made, but this one began from another, predicted structure, and needn't have the same arrangement of atoms.", "The gap in r²SCAN is typically 20 to 30% too narrow, by our tests."], "caution": "Some of these results are doubtful; see the notes after them.", "structure": {"origin_choice": 2, "cell": {"a": 3.866, "c": 5.495}, "sites": [["Y", "2c", 0.25, 0.25, 0.1971], ["O", "2a", 0.75, 0.25, 0], ["F", "2c", 0.25, 0.25, 0.5988]], "relaxed_in": "r²SCAN", "starting_structure": "a guess, made by putting other elements into a known structure and scaling its cell"}, "values": {"net_doping_per_cm3": [1e+18, 1e+19, 1e+20, 1e+21], "seebeck_coefficient_microvolt_per_K": {"300 K": [771, 573, 375, 180], "600 K": [833, 635, 437, 239], "900 K": [866, 667, 469, 270]}, "seebeck_coefficient_with_scattering_by_density_of_states_microvolt_per_K": {"300 K": [745, 546, 350, 162], "600 K": [820, 622, 424, 229], "900 K": [863, 665, 467, 271]}, "seebeck_coefficient_by_axis_microvolt_per_K": {"a": {"300 K": [771, 573, 375, 179], "600 K": [833, 635, 436, 239], "900 K": [866, 667, 469, 270]}, "c": {"300 K": [767, 569, 372, 191], "600 K": [846, 647, 449, 252], "900 K": [869, 670, 472, 272]}}, "conductivity_over_relaxation_time_1e18_per_ohm_m_s": {"300 K": [0.016, 0.16, 1.6, 16], "600 K": [0.015, 0.15, 1.5, 14], "900 K": [0.014, 0.14, 1.3, 13]}, "conductivity_over_relaxation_time_by_axis_1e18_per_ohm_m_s": {"a": {"300 K": [0.023, 0.23, 2.3, 23], "600 K": [0.022, 0.22, 2.1, 21], "900 K": [0.02, 0.2, 2.0, 20]}, "c": {"300 K": [0.00063, 0.0063, 0.063, 0.59], "600 K": [0.00063, 0.0063, 0.063, 0.63], "900 K": [0.0006, 0.006, 0.06, 0.6]}}, "fermi_level_below_the_valence_band_top_eV": {"300 K": [-0.17, -0.11, -0.05, 0.02], "600 K": [-0.39, -0.27, -0.15, -0.02], "900 K": [-0.62, -0.45, -0.27, -0.08]}, "conductivity_mass_in_electron_masses": {"300 K": [1.8, 1.8, 1.8, 1.8], "600 K": [1.9, 1.9, 1.9, 2.0], "900 K": [2.1, 2.1, 2.1, 2.1]}, "seebeck_mass_in_electron_masses": {"300 K": [8.6, 8.6, 8.5, 8.0], "600 K": [6.9, 6.9, 6.9, 6.7], "900 K": [5.9, 5.9, 5.9, 5.8]}, "highest_power_factor_over_relaxation_time_1e10_W_per_m_K2_s": {"300 K": 50, "600 K": 82, "900 K": 97}, "doping_at_that_power_factor_per_cm3": {"300 K": 1e+21, "600 K": 1e+21, "900 K": 1e+21}, "seebeck_coefficient_at_that_power_factor_microvolt_per_K": {"300 K": 180, "600 K": 239, "900 K": 270}, "gap_of_these_bands_eV": 6.45}, "ground_state": {"method": "r²SCAN", "program": "dft", "energy_above_hull_meV_per_atom": 114, "magnetic_order": "none"}, "notes_on_the_results": {"notes": ["The bands are r²SCAN's, corrected by a fit to HSE06's own levels at 63 k-points. Near the edges the fit misses a point that is left out of it by about 1 meV, on average.", "The bands have a gap of 6.45 eV, against a gap of 5.46 eV in r²SCAN with spin–orbit coupling.", "Within 0.3 eV of their top, the valence bands have maxima at a point near k = (0.25, 0.25, 0.5) (4 valleys) and at Z (one valley, 0.16 eV lower). Here k is in the reciprocal axes of the conventional cell. Valleys with a barrier of under 15 meV between them count as one.", "The values without an axis are for grains of all orientations side by side. It can conduct under 5% as well along c as it does at best, so the coefficient there is of little use.", "The highest power factor is sought among the dopings of 10¹⁷ to 10²¹ per cm³ that give the coefficient the carriers' own sign, and leave the Fermi level within 0.5 eV of the gap. At 300, 600 and 900 K it is still rising at one of those limits.", "The remaining notes are on the crystal's structure and ground state.", "The crystal lies 114 meV per atom above another structure of this formula, a measured one (COD 2106385) in space group R-3m."]}, "run_times": {"this_property": ["r²SCAN+SOC single point with band energies, 4 runs (6 atoms, 108 k-points): from 9 s (bands at 4 k-points) to 17 s (bands at 60 k-points) on 4 vCPUs (Intel Xeon), summing to 49 s.", "r²SCAN+SOC single point with band energies (6 atoms, 108 k-points, bands at 224 k-points): 16 s on 16 vCPUs (Intel Xeon).", "Gaussian-process model of a hybrid's correction to the bands, 3 runs: 1 to 2 s each on 4 vCPUs (AMD EPYC), summing to 4 s.", "HSE06+SOC single point with band energies, 2 runs (6 atoms, 64 k-points, light settings): 15 s (bands at 20 k-points) and 17 s (bands at 28 k-points) on 16 vCPUs (AMD EPYC).", "BoltzTraP2, band interpolation and Boltzmann transport (6 atoms, 6 bands, 267 irreducible k-points): 9 s on 4 vCPUs (AMD EPYC).", "BoltzTraP2, band interpolation and search for valleys (6 atoms, 6 bands, 267 irreducible k-points): 4 s on 4 vCPUs (AMD EPYC).", "Together these used 17 vCPU-minutes."]}}